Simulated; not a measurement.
{"formula": "Cs3LiCr2Br9", "space_group": "P-3m1", "property": "relaxed structure and formation energy", "method": {"name": "r²SCAN+U+rVV10 (U = 1 eV on Cr)", "program": "dft", "known_error": "On oxides and halides with a U in our tests, it missed measured formation enthalpies by 0.03 eV per atom and volumes by 2% on average. Its competing phases and elements may have used any of our builds. Put on one zero, their energies agreed within 0.13 meV per atom in nine of ten, but about one magnetic run in fifty ended in another state."}, "notes": ["A learned potential took the relaxation's first steps, and DFT finished it. No distortion of lower symmetry was looked for, except any that an order of spins or orbitals brings, so the crystal may be unstable against one.", "The hull is built from a list of measured and predicted phases of these elements, in the same method. Most of those were relaxed by a learned potential and then loosely by DFT, which in a few left the potential's cell as it was.", "The energies of the metals with a U, and of O₂, F₂ and Cl₂, each have a shift that is fitted to measured formation enthalpies.", "A label such as Cs1 counts that element's sites, in the structure's order.", "The formation energy is relative to bcc Cs, bcc Li, Cr's fitted energy and solid Br₂.", "Our list of phases has no other structure of this formula, so none was compared.", "In our tests on five chlorides and bromides, the gap in r²SCAN with a U was up to 1.5 eV too narrow.", "r²SCAN+U+rVV10 can choose the wrong magnetic order, or give one to a crystal that really has none."], "caution": "Some of these results are doubtful; see the notes after them.", "structure": {"cell": {"a": 7.477, "c": 9.18}, "sites": [["Cs", "1a", 0, 0, 0], ["Cs", "2d", "1/3", "2/3", 0.3387], ["Li", "1b", 0, 0, 0.5], ["Cr", "2d", "1/3", "2/3", 0.8305], ["Br", "3e", 0.5, 0, 0], ["Br", "6i", 0.1708, 0.8292, 0.6755]], "relaxed_in": "r²SCAN+U+rVV10 (U = 1 eV on Cr)", "before_relaxation": {"source": "a calculated one from the Alexandria database", "space_group": "P-3m1", "cell": {"a": 7.603, "c": 9.349}, "sites": [["Cs", "1a", 0, 0, 0], ["Cs", "2d", "1/3", "2/3", 0.3377], ["Li", "1b", 0, 0, 0.5], ["Cr", "2d", "1/3", "2/3", 0.8311], ["Br", "3e", 0.5, 0, 0], ["Br", "6i", 0.1728, 0.8272, 0.6786]]}}, "values": {"formation_energy_eV_per_atom": -1.534, "energy_above_hull_meV_per_atom": 42, "band_gap_eV": 0.18, "gap_is_direct": false, "least_direct_gap_eV": 0.25, "density_g_per_cm3": 4.59, "volume_Å3_per_atom": 29.63, "magnetic_order": "ferromagnetic", "kind_of_order_is_decided_in_this_method": false, "net_moment_μB_per_formula_unit": 7.0, "dimensions_of_bonding": 3, "is_polar": false, "nearest_neighbours_Å": {"Cr–Br": 2.54, "Li–Br": 2.74, "Cs–Br": 3.71}, "neighbours": {"Cs1": "12 Br (6 at 3.71 and 6 at 3.74 Å) [CsBr₁₂ cuboctahedron]", "Cs2": "12 Br (9 at 3.74 and 3 at 3.79 Å) [CsBr₁₂ cuboctahedron]", "Li": "6 Br at 2.74 Å [LiBr₆ octahedron]", "Cr": "6 Br (3 at 2.54 and 3 at 2.66 Å) [CrBr₆ octahedron]", "Br1": "2 Cr at 2.66 Å (180° apart) and 4 Cs (2 at 3.74 and 2 at 3.79 Å)", "Br2": "1 Cr at 2.54 Å, 1 Li at 2.74 Å and 4 Cs (1 at 3.71 and 3 at 3.74 Å)"}, "lowest_mixture_of_other_formulas": [{"formula": "Cs2LiCrBr6", "space_group": "P-3m1", "share_of_atoms": 0.667, "formation_energy_eV_per_atom": -1.635, "structure_is_by_analogy": true}, {"formula": "CsCrBr3", "space_group": "C2/c", "share_of_atoms": 0.333, "formation_energy_eV_per_atom": -1.456, "structure_is_from": "the Materials Project"}], "energy_above_that_mixture_meV_per_atom": 42}, "notes_on_the_results": {"notes": ["Through its 6 Br, Li shares corners with 6 Cr. Through its 6 Br, Cr shares corners with 3 Li and 3 Cr (Cr–Br–Cr 180°). That count leaves out Cs.", "The magnetic order is undecided, since an order that lay near or below parallel spins in rougher runs has no final run on this structure.", "A distortion to a lower symmetry strains the crystal by up to 0.3% and shifts atoms by up to 0.08 Å, which is averaged out in the structure that is given. Before that averaging, Cr has 6 Br at 2.50 to 2.68 Å.", "Occupations of the d shells' natural orbitals, out of 1 for each spin, with U = 1 eV on Cr: Cr, majority 0.99 × 3, 0.70, 0.37 and minority 0.19, 0.15, 0.06 × 3.", "The electrons with a U may settle in several states, and this is the lowest that a search found in this cell.", "The band gap is indirect, from Γ to L. Both edges of the gap belong to the majority spin. The least direct gap within one spin lies at L."]}, "run_times": {"relaxation_and_ground_state": ["The learned potential PET-OMat, first guess at the structure, which DFT may not use (15 atoms): 9 s on 4 vCPUs (AMD EPYC).", "r²SCAN+U+rVV10 single point, 8 runs (15 atoms, 18 k-points, spin-polarised): 9 to 20 s each on 4 vCPUs (AMD EPYC), summing to 1.9 min.", "r²SCAN+U+rVV10 single point, 27 runs (spin-polarised): from 6 s (15 atoms, 72 k-points, light settings) to 2.8 min (60 atoms, 36 k-points, light settings) on 16 vCPUs (AMD EPYC), summing to 11 min.", "r²SCAN+U+rVV10 search for the lowest filling of the orbitals, 3 runs (15 atoms, spin-polarised, light settings): from 14 s to 98 s (both of those: 9 k-points) on 4 vCPUs (AMD EPYC), summing to 2.2 min.", "r²SCAN+U+rVV10 search for the lowest filling of the orbitals (60 atoms, 4 k-points, spin-polarised, light settings): 51 s on 16 vCPUs (AMD EPYC).", "r²SCAN+U+rVV10 relaxation, 13 runs (spin-polarised): from 15 s (15 atoms, 4×4×4 k-mesh, 5 steps) to 5.1 min (60 atoms, 72 k-points, 6 steps) on 16 vCPUs (AMD EPYC), summing to 17 min.", "r²SCAN+U+rVV10 single point with band energies, 2 runs (15 atoms, 100 k-points, spin-polarised): 24 s (bands at 88 k-points) and 31 s (bands at 177 k-points) on 16 vCPUs (AMD EPYC).", "Together these used 8.1 vCPU-hours."]}}